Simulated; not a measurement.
{"formula": "RbNa5I6", "space_group": "C2/m", "property": "Bader charges", "method": {"name": "r²SCAN+rVV10, with Bader's analysis of the density", "program": "our DFT code", "known_error": "In our tests on over 100 crystals, our DFT code's and VASP's mean charges of an element differed by 0.01 e in the median, and by about 0.3 e at most, in perchlorates, where our DFT code's match a calculation with all the electrons."}, "notes": ["A Bader charge is not an oxidation state: in a salt it's usually smaller, and in an alloy it also counts how the atoms share the space.", "Our own script averages the atoms' charges, and gives any maximum of the density on a bond between two like atoms of a non-metal or metalloid to those atoms.", "The values leave out spin–orbit coupling.", "The remaining notes are on the crystal's structure and ground state.", "The gap of a halide in r²SCAN+rVV10 is typically 25 to 35% too narrow, by our tests.", "With spin–orbit coupling a gap in r²SCAN+rVV10 is usually too narrow, so it needn't be nearer the real one than the gap without."], "values": {"mean_charges_e": {"Rb": 0.8, "Na": 0.87, "I": -0.86}, "mean_basin_volumes_Å3": {"Rb": 27.4, "Na": 10.6, "I": 57.4}}, "structure": {"cell": {"a": 8.058, "b": 13.945, "c": 8.032, "beta": 109.63}, "sites": [["Rb", "2a", 0, 0, 0], ["Na", "2d", 0, 0.5, 0.5], ["Na", "4g", 0, 0.3316, 0], ["Na", "4h", 0, 0.1618, 0.5], ["I", "4i", 0.2659, 0, 0.7352], ["I", "8j", 0.2342, 0.3221, 0.7402]], "relaxed_in": "r²SCAN+rVV10", "starting_structure": "a calculated one from the Alexandria database"}, "ground_state": {"method": "r²SCAN+rVV10", "program": "our DFT code", "energy_above_hull_meV_per_atom": 20, "magnetic_order": "none"}, "run_times": {"this_property": ["Our DFT code, r²SCAN+rVV10 single point with Bader charges (12 atoms, 96 k-points): 8 s on 16 vCPUs (AMD EPYC)."]}}